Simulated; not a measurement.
{"title": "On bare CaO(100), one Ca atom takes 2 Me₂amd", "sort": "removal by an acid", "process": "A model of a step in thermal atomic layer etching. Materials and reagents are varied systematically, so this pair needn't be a known or workable etch.", "surface": "bare CaO(100). The reacting atom is one of the top Ca atoms, chosen for its low coordination. It starts with 5 O as neighbours.", "notation": "Each energy is that of its equation's right side less the left, so it's negative where energy is released. What isn't in square brackets is a gas. Me₂amd is N,N'-dimethylacetamidinate.", "series": [{"series": "On oxides, a metal atom takes 2 Me₂amd", "what_changes": "the surface", "here": "bare CaO(100)"}, {"series": "On the (100) face of a rock-salt oxide, a metal atom takes 2 Me₂amd", "what_changes": "the compound", "here": "CaO"}, {"series": "On bare CaO(100), one Ca atom takes 2 of an anionic ligand", "what_changes": "the ligand", "here": "Me₂amd"}, {"series": "On bare CaO(100), one Ca atom takes one Me₂amd after another", "what_changes": "their number", "here": 2}, {"series": "On oxides, a metal atom takes as many Me₂amd as its valence", "what_changes": "the surface", "here": "bare CaO(100)"}], "method": {"slab": "The slab was cut from the crystal, at r²SCAN+rVV10's lattice, as a stoichiometric and nonpolar one whose ending the learned potential PET-MAD chose. Both its sides were relaxed in r²SCAN+rVV10 before its lowest atoms were held. For this record DFT relaxed all but the 24 held atoms of the slab's 96 (Ca₄₈O₄₈), in a periodic cell of 12.19 by 12.19 Å at 67° (1.37 nm²) that is 27.5 Å high.", "dft": "Plane-wave PAW DFT in our DFT code, with a cutoff of 570 eV (around which the plane waves fade out), the Γ point alone, Gaussian smearing of 0.02 eV and a dipole correction. Each gas is one molecule in a box, at the same cutoff. Structures were converged on r²SCAN+rVV10's own forces, to 0.03 eV/Å unless a doubt says otherwise, by our optimiser, in which a learned potential only chooses the next point. Each energy is then a single point with a search for lower electronic states, magnetic ones included. The values in HSE06-D3(BJ), rev-vdW-DF2, RPBE and ωB97M-V are such single points on r²SCAN+rVV10's structures, and not those methods' own minima or saddles. RPBE has no dispersion term, so can put a state that dispersion binds, as it does a large adsorbed molecule, far too high.", "search": "Each changed surface was searched with the potential PET-MAD-S 1.6, learned from r²SCAN without spin, with D3(BJ) added, in 432 to 480 relaxations from random starts, short hot dynamics, ligands placed anew, hops of anions and hops of protons. Only forms in which every ligand is whole and bonded to the reacting atom, and no other metal atom has moved by over 1.6 Å, were counted. Those counts include a deeper search, from new starts and with more moves of anions, for the surface with 1 Me₂amd on its Ca atom and 1 H on its O atoms, the surface with 2 Me₂amd on its Ca atom and 2 H on its O atoms and the surface without its Ca atom and with 2 H in its place. The vacancy was also searched without the limit on moves, which gained 0.1 eV at most. Molecules' shapes and spins were searched with the learned potential OrbMol-v2. DFT relaxed the lowest one or few of each, and its own lowest is given. A lower form may exist.", "crystal": "The bulk crystal is CaO in the space group Fm-3m, relaxed in r²SCAN+rVV10, with a 8×8×8 mesh of k-points."}, "known_errors": ["This sort missed our check against whether acetylacetone etches oxide powders continuously, a little or not at all, which tests only an order. Over 9 cases, the energy of an atom's whole removal from one flat face in r²SCAN+rVV10 put 7 of 20 like pairs (35%) in the measured order, where the mark was 75% and chance gives 50%. So these energies alone don't tell which oxides an acid etches. No other acid was tested. Split afterwards, 4 of 6 pairs of one valence were right, but only 3 of the other 14. The likely reason is that these energies lack the entropy of the gas that is used up, and so favour a metal that takes more ligands.", "A search with twice the effort and another seed led DFT to a form of one of the changed surfaces over 0.1 eV lower in 11 of 46 repeated cases (by up to 1.33 eV). Those repeats were made without any deeper search. On halides, slabs with 1.5 to 2.1 times the atoms changed 12 cases' energies by 0.076 eV on average (2.1% of their mean size), and by at most 0.22. VASP, on the same structures and where it found the same total moments, changed 26 cases' energies by 0.035 eV on average (1.3% of their mean size), and by at most 0.18. A finer k-mesh changed 24 cases' energies by 0.007 eV on average (0.2% of their mean size), and by at most 0.08.", "With two or more ligands on the atom, one search alone can miss a far lower form. ", "Molecules and crystals passed our check of the changes between like cases, against measured or tabulated enthalpies, which include the vibrations that these energies lack. r²SCAN+rVV10's mean errors, with their shares of the enthalpies' mean size, were 0.17 eV (5%) for 19 sublimations of halides, 0.10 eV (9%) for 13 gaseous dimers and adducts, 0.31 eV (33%) for 9 gas reactions that each exchange two to four F for Cl (half of it from InF₃ alone) and 0.33 eV (35%) for 4 reactions that form gaseous acetylacetonates. In the first two groups its values mostly lie above the enthalpies. On r²SCAN+rVV10's structures the four shares were 4, 8, 50 and 52% in HSE06-D3(BJ); 11, 10, 39 and 46% in rev-vdW-DF2; 43, 42, 41 and 53% in RPBE; 4, 5, 35 and 24% in ωB97M-V.", "Energies are electronic ones, extrapolated to no smearing, with no zero-point, thermal or entropy terms and no spin–orbit coupling. They hold for this slab and coverage, and the slab's size wasn't varied for this case.", "These are differences between minima. No barrier was calculated, nor any decomposition of the ligands, and each gas is the one written molecule, though some would condense or form larger ones."], "values": [{"quantity": "energy to take up the last ligand from its acid", "definition": "[the surface with 1 Me₂amd on its Ca atom and 1 H on its O atoms] + H(Me₂amd) → [the surface with 2 Me₂amd on its Ca atom and 2 H on its O atoms]", "eV": {"r²SCAN+rVV10": -1.24, "HSE06-D3(BJ)": -1.31, "rev-vdW-DF2": -1.03, "RPBE": 0.22, "ωB97M-V": -1.21}, "agreement": "The 4 methods with dispersion agree on the sign, and span 0.28 eV, or 23% of r²SCAN+rVV10's value. RPBE, without dispersion, has the opposite sign to r²SCAN+rVV10."}, {"quantity": "energy for the atom to leave with its ligands", "definition": "[the surface with 2 Me₂amd on its Ca atom and 2 H on its O atoms] → [the surface without its Ca atom and with 2 H in its place] + Ca(Me₂amd)₂", "eV": {"r²SCAN+rVV10": 3.88, "HSE06-D3(BJ)": 4.35, "rev-vdW-DF2": 3.44, "RPBE": 1.11, "ωB97M-V": 3.92}, "agreement": "The 4 methods with dispersion agree on the sign, and span 0.91 eV, or 23% of r²SCAN+rVV10's value. RPBE, without dispersion, has the same sign as r²SCAN+rVV10."}, {"quantity": "energy of the whole removal from this site", "definition": "[the starting surface] + 2 H(Me₂amd) → [the surface without its Ca atom and with 2 H in its place] + Ca(Me₂amd)₂", "eV": {"r²SCAN+rVV10": 1.28, "HSE06-D3(BJ)": 1.46, "rev-vdW-DF2": 1.26, "RPBE": 0.97, "ωB97M-V": 1.37}, "agreement": "The 4 methods with dispersion agree on the sign, and span 0.20 eV, or 16% of r²SCAN+rVV10's value. RPBE, without dispersion, has the same sign as r²SCAN+rVV10."}, {"quantity": "energy of the whole removal from the bulk crystal", "definition": "[one Ca atom's share of the bulk crystal] + 2 H(Me₂amd) → Ca(Me₂amd)₂ + H₂O", "eV": {"r²SCAN+rVV10": 2.08, "HSE06-D3(BJ)": 2.18, "rev-vdW-DF2": 1.93, "RPBE": 1.34, "ωB97M-V": 2.08}, "agreement": "The 4 methods with dispersion agree on the sign, and span 0.25 eV, or 12% of r²SCAN+rVV10's value. RPBE, without dispersion, has the same sign as r²SCAN+rVV10."}], "notes": ["In the search for the surface with 2 Me₂amd on its Ca atom and 2 H on its O atoms, the learned potential met a form 0.33 eV below its own lowest, in which a ligand was no longer bonded to the reacting atom, and which DFT didn't calculate. That form was passed over, so the state may be metastable."], "states": {"about": "All of these are r²SCAN+rVV10's, unless a key names another method. An atom's number is its place in the cell, and a bonded neighbour is any atom within about 1.3 times the sum of the covalent radii. A slab's gap and edges are those of the whole thin slab at its k-points, surface states and underside included, so they aren't the material's own. Where a molecule has no bound empty level, its LUMO is a state of its box. The dipole is the whole cell's, and is positive where its positive end is on top. Numbers differ from state to state. Positions are those of the reacting atom, its ligands and their bonded neighbours, or of the atoms around a vacancy, with the vacuum along +z.", "each": [{"state": "the starting surface", "formula": "Ca₄₈O₄₈", "bonded_neighbours_Å": {"Ca41": "O55 2.35, O77 2.39, O81 2.39, O76 2.39, O79 2.39"}, "bonds_that_tie_it_to_the_surface_Å": {"Ca41": [2.35, 2.39, 2.39, 2.39, 2.39]}, "bader_charges_e": {"Ca41": 1.54}, "gap_eV": {"r²SCAN+rVV10": 3.33, "HSE06-D3(BJ)": 4.01}, "band_edges_from_the_vacuum_eV": {"r²SCAN+rVV10": {"highest_filled": -4.25, "lowest_empty": -0.92}, "HSE06-D3(BJ)": {"highest_filled": -4.85, "lowest_empty": -0.83}}, "dipole_e_Å": 0.01, "positions_Å": "Ca41 8.44 5.63 13.12; O55 8.44 5.63 10.77; O76 10.78 5.16 13.09; O77 8.91 7.97 13.09; O79 7.97 3.28 13.09; O81 6.09 6.09 13.09"}, {"state": "the surface with 1 Me₂amd on its Ca atom and 1 H on its O atoms", "formula": "Ca₄₈C₄H₁₀N₂O₄₈", "other_starts_relaxed_by_dft_lie_higher_by_eV": [0.0, 0.0], "bonded_neighbours_Å": {"Ca41": "O76 2.31, O77 2.39, O79 2.44, O55 2.45, O81 2.56, H97 2.39, N102 2.55", "H97": "O81 0.99, Ca41 2.39"}, "bonds_that_tie_it_to_the_surface_Å": {"Ca41": [2.31, 2.39, 2.44, 2.45, 2.56]}, "ligands'_bonds_to_metal_atoms_Å": ["Me₂amd: N98–Ca44 2.45, N102–Ca41 2.55"], "rise_from_its_starting_place_Å": 0.11, "bader_charges_e": {"Ca41": 1.55, "N98": -1.3, "N102": -1.29, "sum over the ligands": -0.84}, "gap_eV": {"r²SCAN+rVV10": 3.04, "HSE06-D3(BJ)": 3.6}, "dipole_e_Å": -0.16}, {"state": "the surface with 2 Me₂amd on its Ca atom and 2 H on its O atoms", "formula": "Ca₄₈C₈H₂₀N₄O₄₈", "other_starts_relaxed_by_dft_lie_higher_by_eV": [0.0, 0.13], "bonded_neighbours_Å": {"Ca41": "O76 2.29, O79 2.35, O77 2.62, O81 2.89, O55 2.95, H97 2.53, N117 2.56, N102 2.58, N113 2.65, C115 2.96", "H97": "O81 1.00, Ca41 2.53", "H128": "O77 0.98, Ca44 2.43"}, "bonds_that_tie_it_to_the_surface_Å": {"Ca41": [2.29, 2.35, 2.62, 2.89, 2.95]}, "ligands'_bonds_to_metal_atoms_Å": ["Me₂amd: N98–Ca44 2.51, N102–Ca41 2.58", "Me₂amd: N113–Ca40 2.61, N113–Ca41 2.65, N117–Ca41 2.56, N117–Ca42 2.63"], "rise_from_its_starting_place_Å": 0.52, "bader_charges_e": {"Ca41": 1.57, "N98": -1.29, "N102": -1.3, "N113": -1.27, "N117": -1.28, "sum over the ligands": -1.64}, "gap_eV": {"r²SCAN+rVV10": 3.16, "HSE06-D3(BJ)": 3.71}, "band_edges_from_the_vacuum_eV": {"r²SCAN+rVV10": {"highest_filled": -4.11, "lowest_empty": -0.95}, "HSE06-D3(BJ)": {"highest_filled": -4.6, "lowest_empty": -0.89}}, "dipole_e_Å": -0.04, "positions_Å": "Ca40 11.32 7.40 13.24; Ca41 8.74 5.41 13.64; Ca42 10.36 2.84 13.21; Ca44 6.44 8.55 13.19; O55 8.43 5.64 10.72; O76 10.88 5.12 12.89; O77 8.92 7.98 13.18; O79 7.94 3.27 13.10; O81 5.99 6.12 13.13; H97 6.33 6.05 14.07; N98 7.25 8.12 15.52; C99 7.29 9.38 16.25; C100 7.08 7.00 16.22; C101 6.88 7.07 17.72; N102 7.09 5.84 15.57; C103 6.81 4.61 16.28; H104 7.34 10.20 15.53; H105 6.40 9.56 16.87; H106 8.16 9.47 16.92; H107 6.82 6.10 18.19; H108 7.69 7.64 18.18; H109 5.96 7.62 17.94; H110 7.46 4.44 17.15; H111 7.01 3.77 15.60; H112 5.77 4.53 16.63; N113 10.38 6.40 15.46; C114 10.59 7.61 16.24; C115 10.34 5.24 16.12; C116 10.63 5.20 17.61; N117 9.99 4.13 15.47; C118 9.87 2.90 16.23; H119 10.47 8.49 15.59; H120 9.87 7.74 17.06; H121 11.60 7.69 16.68; H122 11.36 5.96 17.90; H123 11.00 4.23 17.93; H124 9.71 5.41 18.17; H125 9.22 2.98 17.11; H126 9.42 2.13 15.59; H127 10.83 2.50 16.57; H128 8.61 7.97 14.12"}, {"state": "H(Me₂amd)", "formula": "C₄H₁₀N₂", "other_starts_relaxed_by_dft_lie_higher_by_eV": [0.05], "bonded_neighbours_Å": {"H1": "N2 1.00"}, "bader_charges_e": {"H1": 0.39, "N6": -1.24}}, {"state": "the surface without its Ca atom and with 2 H in its place", "formula": "Ca₄₇H₂O₄₈", "other_starts_relaxed_by_dft_lie_higher_by_eV": [0.13, 0.38], "bonded_neighbours_Å": {"H96": "O75 0.97", "H97": "O80 0.97", "O75": "H96 0.97, Ca38 2.39, Ca21 2.46, Ca40 2.49, Ca41 2.49", "O80": "H97 0.97, Ca44 2.39, Ca30 2.46, Ca45 2.49, Ca43 2.49", "O54": "Ca22 2.27, Ca30 2.33, Ca21 2.33, Ca20 2.35, Ca24 2.35", "O76": "Ca39 2.24, Ca20 2.30, Ca43 2.32, Ca40 2.32", "O78": "Ca42 2.24, Ca24 2.30, Ca41 2.32, Ca45 2.32"}, "gap_eV": {"r²SCAN+rVV10": 3.33, "HSE06-D3(BJ)": 4.01}, "dipole_e_Å": 0.01, "positions_Å": "O54 8.44 5.63 10.60; O75 10.83 5.14 13.19; O76 8.94 8.16 13.10; O78 7.93 3.09 13.10; O80 6.04 6.11 13.19; H96 9.90 5.32 13.38; H97 6.97 5.93 13.38"}, {"state": "Ca(Me₂amd)₂", "formula": "CaC₈H₁₈N₄", "bonded_neighbours_Å": {"Ca1": "N2 2.32, N21 2.32, N17 2.33, N6 2.33, C19 2.72, C4 2.72"}, "bader_charges_e": {"Ca1": 1.6, "N2": -1.32, "N6": -1.32, "N17": -1.32, "N21": -1.32}, "homo_lumo_gap_eV": {"r²SCAN+rVV10": 3.85, "HSE06-D3(BJ)": 4.21}, "positions_Å": "Ca1 10.24 9.29 10.36; N2 8.04 9.31 11.09; C3 6.64 9.49 10.79; C4 8.40 9.00 12.34; C5 7.34 8.85 13.41; N6 9.70 8.84 12.58; C7 10.16 8.51 13.91; H8 6.03 8.60 10.99; H9 6.18 10.32 11.34; H10 6.53 9.72 9.72; H11 7.77 8.64 14.39; H12 6.75 9.76 13.49; H13 6.65 8.05 13.15; H14 9.76 7.55 14.28; H15 9.92 9.27 14.66; H16 11.24 8.41 13.89; N17 11.71 10.61 9.14; C18 12.28 11.92 8.92; C19 12.09 9.58 8.39; C20 13.11 9.71 7.28; N21 11.53 8.40 8.65; C22 11.91 7.25 7.85; H23 11.85 12.62 9.64; H24 12.06 12.33 7.92; H25 13.37 11.95 9.06; H26 12.68 9.36 6.34; H27 13.97 9.07 7.49; H28 13.45 10.73 7.15; H29 11.67 7.36 6.79; H30 12.98 7.02 7.92; H31 11.37 6.37 8.21"}, {"state": "H₂O", "formula": "H₂O", "bonded_neighbours_Å": {"H1": "O2 0.96"}, "bader_charges_e": {"H1": 0.57, "O2": -1.14}}]}, "run_times": ["r²SCAN+rVV10 relaxation in our DFT code, with the learned potential PET-MAD choosing the steps, 14 runs (96 to 128 atoms): 32 to 105 s each on 16 vCPUs (AMD EPYC).", "r²SCAN+rVV10 single point in our DFT code, with a search for lower electronic states, 14 runs (96 to 128 atoms): 50 to 70 s each on 16 vCPUs (AMD EPYC).", "search for low forms with the learned potential PET-MAD and D3(BJ), 8 runs (97 to 128 atoms): 819 to 2,807 s each on 16 vCPUs (AMD EPYC, Intel Xeon).", "search for low forms with the learned potential PET-MAD and D3(BJ) (96 atoms): 1,881 s on 32 vCPUs (AMD EPYC).", "rev-vdW-DF2 single point in our DFT code, with a search for lower electronic states, 5 runs (96 to 128 atoms): 40 to 48 s each on 16 vCPUs (AMD EPYC).", "RPBE single point in our DFT code, with a search for lower electronic states, 5 runs (96 to 128 atoms): 28 to 37 s each on 16 vCPUs (AMD EPYC).", "HSE06-D3(BJ) single point in our DFT code, with a search for lower electronic states, 3 runs (96 to 97 atoms): 18 to 23 s each on one H200.", "ωB97M-V single point in our DFT code, with a search for lower electronic states, 4 runs (96 to 128 atoms): 26 to 42 s each on one H200.", "HSE06-D3(BJ) single point in our DFT code, with a search for lower electronic states, 2 runs (112 to 128 atoms): 19 to 25 s each on one H100.", "search for a molecule's low forms with the learned potential OrbMol-v2, 3 runs (3 to 31 atoms): 8 to 175 s each on 8 vCPUs (AMD EPYC).", "r²SCAN+rVV10 relaxation of a molecule in our DFT code, with the learned potential OrbMol-v2 choosing the steps, 4 runs (3 to 31 atoms): 14 to 46 s each on 16 vCPUs (AMD EPYC).", "r²SCAN+rVV10 single point of a molecule in our DFT code, with a search for lower electronic states, 3 runs (3 to 16 atoms): 32 to 47 s each on 8 vCPUs (AMD EPYC).", "rev-vdW-DF2 single point of a molecule in our DFT code, with a search for lower electronic states, 2 runs (3 to 16 atoms): 18 to 47 s each on 8 vCPUs (AMD EPYC).", "RPBE single point of a molecule in our DFT code, with a search for lower electronic states, 2 runs (3 to 16 atoms): 11 to 29 s each on 8 vCPUs (AMD EPYC).", "HSE06-D3(BJ) single point of a molecule in our DFT code, with a search for lower electronic states (16 atoms): 27 s on 16 vCPUs (AMD EPYC).", "ωB97M-V single point of a molecule in our DFT code, with a search for lower electronic states (16 atoms): 129 s on 16 vCPUs (AMD EPYC).", "ωB97M-V single point in our DFT code, with a search for lower electronic states (97 atoms): 29 s on one H100.", "r²SCAN+rVV10 single point of a molecule in our DFT code, with a search for lower electronic states (31 atoms): 58 s on 16 vCPUs (AMD EPYC).", "rev-vdW-DF2 single point of a molecule in our DFT code, with a search for lower electronic states (31 atoms): 38 s on 16 vCPUs (AMD EPYC).", "RPBE single point of a molecule in our DFT code, with a search for lower electronic states (31 atoms): 19 s on 16 vCPUs (AMD EPYC).", "HSE06-D3(BJ) single point of a molecule in our DFT code, with a search for lower electronic states (31 atoms): 13 s on one H200.", "ωB97M-V single point of a molecule in our DFT code, with a search for lower electronic states (31 atoms): 32 s on one H200.", "HSE06-D3(BJ) single point of a molecule in our DFT code, with a search for lower electronic states (3 atoms): 20 s on 8 vCPUs (AMD EPYC).", "ωB97M-V single point of a molecule in our DFT code, with a search for lower electronic states (3 atoms): 66 s on 8 vCPUs (AMD EPYC).", "r²SCAN+rVV10 single point of the bulk crystal in our DFT code, with a search for lower electronic states (2 atoms): 4 s on 16 vCPUs (AMD EPYC).", "rev-vdW-DF2 single point of the bulk crystal in our DFT code, with a search for lower electronic states (2 atoms): 3 s on 16 vCPUs (AMD EPYC).", "RPBE single point of the bulk crystal in our DFT code, with a search for lower electronic states (2 atoms): 3 s on 16 vCPUs (AMD EPYC).", "HSE06-D3(BJ) single point of the bulk crystal in our DFT code, with a search for lower electronic states (2 atoms): 15 s on one H200.", "ωB97M-V single point of the bulk crystal in our DFT code, with a search for lower electronic states (2 atoms): 13 s on one H200."]}